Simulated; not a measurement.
{"defect": "a dangling bond on Si, backed by two O and one Si", "passivant": "O", "place": "0.9 Å into the amorphous SiO₂ from interface 1, Si(001) under SiO₂", "stack": "SiO₂ on Si(001) (model 2)", "series": ["one dangling bond's passivants (at H134, a dangling bond on Si, backed by two O and one Si) in a stack of SiO₂ on Si(001) (model 2), by the passivant"], "model": "The clean cell has 257 atoms and is 12.2 × 12.2 Å in the plane. It repeats 18 Å of Si and 12 Å of amorphous SiO₂, with no vacuum. In the plane the Si has r²SCAN's lattice constant (a = 5.444 Å). The film is one small, fully bonded network of about 2.2 g/cm³, which stands in for the glass. The channel's atoms with one, two and three bonds to O number 5, 4 and 3 at interface 1, and 3, 4 and 5 at interface 2. The cell is one of 48 networks that were annealed by switching bonds under a model of springs, with six H atoms on chosen sorts of site. The learned potential PET-MAD relaxed the lowest, and r²SCAN chose among eight for a low energy, a clean gap, a small field in the channel and a usual density. The cell was aged until 47 anneals and pushes with PET-MAD proposed nothing that r²SCAN put 0.01 eV lower. r²SCAN then relaxed its atoms and its period. A real interface has many local structures, and this is only one.", "method": "Plane-wave PAW DFT in our DFT code, with waves that fade out about a cutoff of 510 eV and end at 561, the one k-point (¼, ¼, ¼) and 0.01 eV of Gaussian smearing. The meta-GGA r²SCAN and the screened hybrid HSE06 each relaxed all the atoms, at a fixed lattice. The learned potential PET-MAD, which knows no charge, relaxed 11 starts of the bare defect and 42 with the passivant, and proposed their forms. Rough neutral single points, and then the relaxed states' orbitals, suggested which charges could be stable with the Fermi level between about -1.6 and 2.7 eV on HSE06's scale below. No charge past ±4 was tried, nor past ±2 in a cell that differs from the clean one only by an O atom or an added H. r²SCAN relaxed the likeliest forms, and any that were built by rule, with the charge +1, 0 or −1 when bare and +1, 0 or −1 with the passivant. In each charge that the passivated one held, it also relaxed any new form among the lowest two that another learned potential found from those forms and 32 or more distortions. For the passivated defect that search had two rounds, whose starts and forms are counted together, repeats included. The second had more and other distortions, and handed up to twice as many forms to r²SCAN. HSE06 relaxed the lowest of them, and further starts. Each charge's lowest state was then solved again with a free spin and a search for lower electronic states. A charge counts only if it stays at the defect, and its periodic images are removed by this study's own solution of Komsa and Pasquarello's model for layered dielectrics. The single points are only of the charges that HSE06 holds. So small a cell can't show a shallow level. A layer's band edges are calculated apart, in the same functional on a k-mesh, and lined up by the potential at its inner atoms. They are the bulk material's, and lack a thin layer's confinement, though a monolayer's are those of the lone sheet. A crystal's have r²SCAN's shift from spin–orbit coupling, which nothing else has, and a glass's lie in the tails of its bands. No energy has vibrations or temperature.", "known_errors": "Against 10 measured activation energies of H₂'s reaction with dangling bonds and of the H's loss, with zero-point terms, HSE06 was 0.35 eV off on average (16% of their size). That missed our marks, but beat predicting no change between like cases. The others' mean misses were: HISS 0.36 eV (17%), r²SCAN 0.39 eV (18%). At the Si and Ge of a channel, its barriers counted from H₂ in the gas were on average 0.33 eV too low (21%), and its energies to free an H atom 0.48 eV too high (18%). Some of the measured barriers count from H₂ dissolved in the oxide, which could move that first error by 0.1 eV (6%) either way. Those are all in Si, SiGe, SiC or SiO₂, and no other material's, passivant's or step's energy was checked. r²SCAN's anharmonic X–H stretches were on average 2.6% from 12 measured ones, some of them on free surfaces. That failed our check, as it did no better between like cases than predicting no change. Against 10 measured levels of dangling bonds at Si and SiC under SiO₂, HSE06 was 0.58 eV off on average (28% of the gap). That failed our check, as it did no better between like cases than predicting no change. On Si its +1/0 levels were on average 0.31 eV too low (28%), and its 0/−1 levels 0.13 eV too high (12%). On SiC those of a C adatom over a second-layer C, which may not be the measured centre, were 2.01 eV too high (62%). Against 46 measured levels of main-group defects in bulk crystals, placed in the middle of such stacks' channels, HSE06 gave a value for 43, and was 0.13 eV off on average (7% of the gap). That missed our marks, but beat predicting no change between like cases. Against 24 measured levels of transition metals placed likewise, HSE06 was 0.18 eV off on average (13% of the gap). That passed our check. Against 9 measured levels in insulators, which are less surely assigned, HSE06 gave a value for 7, and was 0.54 eV off on average (8% of the insulator's calculated gap), mostly too low. That missed our marks, but beat predicting no change between like cases. Against 36 measured valence offsets at insulators, HSE06 was 0.73 eV off on average (36% of their size), mostly too low. That missed our marks, but beat predicting no change between like cases. HSE06's isotropic hyperfine couplings were a median of 22% from 9 measured ones. That missed our marks, but beat predicting no change between like cases. This stack's HSE06 barrier for holes from Si into amorphous SiO₂, as a mean over its interfaces, is 0.73 eV (16%) under the median of 4 laboratories' measurements. This stack's HSE06 barrier for electrons from the valence edge of Si into amorphous SiO₂, as a mean over its interfaces, is 0.51 eV (12%) under the median of 2 laboratories' measurements. A 4×4 k-mesh moved r²SCAN's formation energies of seven defects by up to 0.03 eV (about 1%) in a stack on Si that is 12 Å wide, and a Si vacancy's by 0.18 eV (about 5%) in one of 11 Å. The search for forms had one round unless the method says two, and it can miss a lower one, above all in a glass. After one round, a harder search put some charge over 0.1 eV lower in r²SCAN in 18 of 70 random defects, by 0.55 eV on average (19% of those formation energies) and up to 1.3. After two, a third round did so in 8 of 50 others, by 0.47 eV on average (23% of those formation energies) and up to 1.0. A state with fewer than two unpaired electrons had our DFT code's light search for lower electronic states, and its standard one lowered none of 180 such states. In 139 defects, VASP's r²SCAN levels on the same structures differed by 0.02 eV on average (0.8% of the first layer's HSE06 gap). In 73 cases drawn at random, a wider search from another seed found a passivated form over 0.1 eV lower in r²SCAN for 21, by up to 3.44 eV (74% of its binding energy). In 69 cases, VASP's r²SCAN binding energy on the same structures differed by 0.03 eV on average (0.5%).", "notes": ["The stack was built round an H atom at this site, so a larger passivant may have less room than one that was there as the insulator grew.", "In each charge the search preferred forms in which the passivant stays as a cap on that atom. One with other bonds can be lower.", "In HSE06 the passivant isn't only a cap, as it also bonds to other atoms: in charge +1, Si126 and Si146; in charge 0 and −1, Si146. Such a charge's energies aren't those of one bond.", "Where a charge has rebonded, that goes into its binding and reaction energies too.", "Bare: In HSE06's charge +1 every held start rebonded, so that the defect left the site at which it was made, or spread into the glass. A level to a charge that stayed includes that rearrangement, which needn't be undone when the carrier returns.", "Bare: In r²SCAN charge 0 lies 1.61 eV lower, by its relaxation alone, once the defect has moved to a site nearby, which isn't counted here.", "Bare: In r²SCAN charge −1 lies 1.92 eV lower, by its relaxation alone, once the defect has moved to a site nearby, which isn't counted here.", "Bare: The defect may have further levels in its own layer's wider gap, since a charge whose orbital lies in the bands of Si can't be kept on it here.", "Bare: At a level outside the gap of Si, one of the two charges would in time give its carrier to those bands. It stays at the defect here, since this thin cell's gap is wider or its own atoms hold it.", "With the passivant: The defect may have further levels in its own layer's wider gap, since a charge whose orbital lies in the bands of Si can't be kept on it here."], "conventions": "Edges, levels and orbitals count from each functional's own valence edge of Si, where that layer comes nearest to the bare defect. A built-in field makes that edge vary with depth, which moves any energy that changes the charge. A binding energy is what it takes to remove the passivant, and a reaction energy is negative where passivation gives energy off. An energy at an edge or at mid-gap has the Fermi level there in Si, and each defect in its lowest held charge. Atoms keep their numbers in the clean stack, added ones follow those, and z runs across the layers. Each near atom is at its periodic image nearest the defect, so a bond may cross the cell's edge. An IAO charge is an atom's charge in our DFT code's intrinsic atomic orbitals.", "band_edges_eV": {"HSE06": {"Si": {"valence": 0.0, "conduction": 1.13}, "amorphous SiO₂": {"valence": -3.77, "conduction": 3.71}}, "HISS": {"Si": {"valence": 0.0, "conduction": 1.41}, "amorphous SiO₂": {"valence": -4.25, "conduction": 4.29}}, "TASK": {"Si": {"valence": 0.0, "conduction": 1.0}, "amorphous SiO₂": {"valence": -3.49, "conduction": 5.01}}, "r²SCAN": {"Si": {"valence": 0.0, "conduction": 0.76}, "amorphous SiO₂": {"valence": -3.16, "conduction": 3.2}}, "G₀W₀ from HSE06, in the bulk crystal, on HSE06's scale, with no like correction to the defect's levels": {"known_error": "G₀W₀'s edges aren't shown to be better than the hybrids'. It has no vertex terms or vibrations, its gap of Si is 1.41 eV, or 26% over the 1.12 measured at room temperature, and a start from r²SCAN made seven crystals' gaps 6 to 15% narrower.", "Si": {"valence": -0.55, "conduction": 0.86}}}, "binding_energy_eV": {"against a free O atom": {"with both in charge +1": {"HSE06": 5.48, "HISS": 5.58, "r²SCAN": 5.63}, "with both in charge 0": {"HSE06": 6.66, "HISS": 6.75, "r²SCAN": 6.93}, "with both in charge −1": {"HSE06": 7.03, "HISS": 7.13, "r²SCAN": 7.27}, "at the valence edge": {"HSE06": 5.48, "HISS": 5.58, "r²SCAN": 5.63}, "at mid-gap": {"HSE06": 5.48, "HISS": 5.58, "r²SCAN": 5.78}, "at the conduction edge": {"HSE06": 6.22, "HISS": 6.3, "r²SCAN": 6.21}}}, "reaction_energy_at_mid-gap_eV": {"exchanging atoms with O₂ molecules": {"HSE06": -2.76, "HISS": -3.04, "r²SCAN": -2.95}, "from H₂O, giving off H₂": {"HSE06": -0.15, "HISS": -0.29, "r²SCAN": -0.47}}, "effect on the gap of Si": {"bare, it has the charge +1 across the gap, as a fixed charge or an ionised donor; with the passivant, it has a deep level in the gap": ["HSE06", "HISS", "TASK", "r²SCAN"]}, "lowest_held_charges_as_the_Fermi_level_rises_through_that_gap": {"bare": {"HSE06": ["+1"], "HISS": ["+1"], "TASK": ["+1"], "r²SCAN": ["+1"]}, "passivated": {"HSE06": ["+1", "0", "−1"], "HISS": ["+1", "0", "−1"], "TASK": ["+1", "0", "−1"], "r²SCAN": ["+1", "0", "−1"]}}, "charge_transition_levels_eV": {"bare": {"+1/0, which are never the lowest together in HSE06": {"HSE06": 1.75, "HISS": 1.96, "TASK": 1.69, "r²SCAN": 1.53}, "+1/−1": {"HSE06": 1.53, "HISS": 1.82, "TASK": 1.45, "r²SCAN": 1.29}, "0/−1, which are never the lowest together in HSE06": {"HSE06": 1.31, "HISS": 1.68, "TASK": 1.21, "r²SCAN": 1.05}}, "passivated": {"+1/0": {"HSE06": 0.57, "HISS": 0.79, "TASK": 0.14, "r²SCAN": 0.23}, "0/−1": {"HSE06": 0.95, "HISS": 1.31, "TASK": 0.79, "r²SCAN": 0.71}}}, "agreement_of_the_functionals": {"spread_of_the_binding_energy_at_mid-gap": "0.30 eV, or 5% of HSE06's binding energy", "all_give_the_reaction_with_the_elements_one_sign": true}, "bare_at_mid-gap_in_HSE06": [{"charge": "+1", "net_spin_moment_mu_B": 0, "atoms": [{"atom": "Si133", "bonds_angstrom": {"O234": 1.628, "O215": 1.642, "O256": 1.655, "Si126": 2.421}, "bond_angles_degrees": [105.8, 108.0, 109.0, 109.1, 112.2, 112.7], "iao_charge": 1.48, "iao_charge_in_the_clean_stack": 1.17}, {"atom": "Si120", "bonds_angstrom": {"Si109": 2.289, "Si107": 2.32, "Si5": 2.333}, "bond_angles_degrees": [105.5, 121.0, 124.6], "iao_charge": 0.16, "iao_charge_in_the_clean_stack": 0.48}, {"atom": "O256", "bonds_angstrom": {"Si133": 1.655, "Si115": 1.688}, "bond_angles_degrees": [136.8], "iao_charge": -0.89, "iao_charge_in_the_clean_stack": -0.87}], "new_bonds_angstrom": {"Si133–O256": 1.66}, "broken_bonds_angstrom": {"Si120–O256": 3.2}, "largest_move_of_a_host_atom_angstrom": {"within 5 Å": 1.17, "beyond": 0.24}, "localised_orbitals": [{"eV": 0.29, "spin": "both", "filling": 0.0, "share_on_the_near_atoms": 0.5, "largest_shares": {"Si120": 0.41}}], "included_correction_for_periodic_images_eV": 0.01}], "passivated_in_HSE06": [{"charge": "+1", "net_spin_moment_mu_B": 0, "atoms": [{"atom": "O258", "bonds_angstrom": {"Si146": 1.686, "Si133": 1.791, "Si126": 1.86}, "bond_angles_degrees": [77.1, 125.3, 157.3], "iao_charge": -0.86}, {"atom": "Si133", "bonds_angstrom": {"O234": 1.601, "O215": 1.607, "O258": 1.791, "Si126": 2.275}, "bond_angles_degrees": [52.8, 109.3, 111.5, 111.8, 123.7, 126.9], "iao_charge": 1.45, "iao_charge_in_the_clean_stack": 1.17}, {"atom": "Si126", "bonds_angstrom": {"O258": 1.86, "Si133": 2.275, "Si116": 2.352, "Si117": 2.389}, "bond_angles_degrees": [50.1, 108.9, 115.3, 117.5, 119.6, 122.1], "iao_charge": 0.35, "iao_charge_in_the_clean_stack": -0.2}, {"atom": "Si146", "bonds_angstrom": {"O220": 1.587, "O244": 1.592, "O209": 1.605, "O258": 1.686}, "bond_angles_degrees": [102.0, 105.7, 108.5, 108.9, 112.6, 118.2], "iao_charge": 1.82, "iao_charge_in_the_clean_stack": 1.47}], "new_bonds_angstrom": {"Si126–O258": 1.86, "Si133–O258": 1.79, "Si146–O258": 1.69}, "broken_bonds_angstrom": {"Si126–Si146": 3.15}, "largest_move_of_a_host_atom_angstrom": {"within 5 Å": 0.75, "beyond": 0.33}, "included_correction_for_periodic_images_eV": 0.1, "near_atoms_angstrom": {"O258": [-0.21, 0.75, -0.41], "Si133": [0.46, -0.91, -0.33], "O234": [-0.56, -1.92, 0.37], "O215": [1.86, -0.94, 0.46], "Si126": [0.09, 0.33, -2.2], "Si146": [-0.76, 2.24, 0.16], "O244": [0.14, 2.45, 1.45], "O220": [-2.3, 2.11, 0.51], "O209": [-0.59, 3.26, -1.07], "Si9": [-1.36, -2.96, 1.39], "Si153": [3.47, -0.71, 0.32], "O211": [3.71, 0.69, -0.43], "Si116": [-1.98, 0.07, -3.28], "O254": [-3.73, -1.01, -0.39], "O200": [2.79, 2.51, 1.22], "Si140": [1.5, 3.25, 1.85], "Si117": [1.83, 1.57, -3.26], "O233": [-3.61, 0.32, 1.87], "Si162": [-3.2, 1.86, 1.83], "O256": [1.12, -2.86, -2.91], "O197": [-2.29, 2.14, 3.11]}}, {"charge": "0", "net_spin_moment_mu_B": 1, "atoms": [{"atom": "O258", "bonds_angstrom": {"Si146": 1.618, "Si133": 1.628}, "bond_angles_degrees": [161.8], "iao_charge": -0.93}, {"atom": "Si133", "bonds_angstrom": {"O258": 1.628, "O215": 1.631, "O234": 1.631, "Si126": 2.353}, "bond_angles_degrees": [89.6, 105.6, 109.3, 113.2, 117.1, 121.1], "iao_charge": 1.49, "iao_charge_in_the_clean_stack": 1.17}, {"atom": "Si126", "bonds_angstrom": {"Si116": 2.345, "Si133": 2.353, "Si117": 2.358}, "bond_angles_degrees": [111.7, 119.3, 120.4], "iao_charge": -0.1, "iao_charge_in_the_clean_stack": -0.2}, {"atom": "Si146", "bonds_angstrom": {"O220": 1.602, "O244": 1.61, "O258": 1.618, "O209": 1.631}, "bond_angles_degrees": [101.9, 104.1, 108.4, 111.2, 113.2, 118.1], "iao_charge": 1.82, "iao_charge_in_the_clean_stack": 1.47}], "new_bonds_angstrom": {"Si133–O258": 1.63, "Si146–O258": 1.62}, "broken_bonds_angstrom": {"Si126–Si146": 3.72}, "largest_move_of_a_host_atom_angstrom": {"within 5 Å": 0.92, "beyond": 0.39}, "hirshfeld_spins": {"Si126": 0.43}, "hyperfine_couplings_MHz": [{"atom": "Si126", "isotope": "Si-29", "isotropic": -262.4, "principal_values": [-384.3, -201.8, -201.1]}, {"atom": "Si100", "isotope": "Si-29", "isotropic": -68.4, "principal_values": [-79.8, -62.8, -62.5]}, {"atom": "Si117", "isotope": "Si-29", "isotropic": -67.7, "principal_values": [-72.9, -66.1, -64.2]}, {"atom": "Si105", "isotope": "Si-29", "isotropic": -41.8, "principal_values": [-44.8, -41.2, -39.4]}], "localised_orbitals": [{"eV": 0.08, "spin": "up", "filling": 1.0, "share_on_the_near_atoms": 0.45, "largest_shares": {"Si126": 0.35}}], "included_correction_for_periodic_images_eV": 0.0}, {"charge": "−1", "net_spin_moment_mu_B": 0, "atoms": [{"atom": "O258", "bonds_angstrom": {"Si146": 1.61, "Si133": 1.63}, "bond_angles_degrees": [160.4], "iao_charge": -0.93}, {"atom": "Si133", "bonds_angstrom": {"O258": 1.63, "O215": 1.645, "O234": 1.646, "Si126": 2.361}, "bond_angles_degrees": [96.5, 104.0, 107.8, 111.4, 116.4, 120.4], "iao_charge": 1.46, "iao_charge_in_the_clean_stack": 1.17}, {"atom": "Si126", "bonds_angstrom": {"Si133": 2.361, "Si116": 2.369, "Si117": 2.383}, "bond_angles_degrees": [106.7, 113.5, 117.2], "iao_charge": -0.28, "iao_charge_in_the_clean_stack": -0.2}, {"atom": "Si146", "bonds_angstrom": {"O220": 1.606, "O258": 1.61, "O244": 1.615, "O209": 1.628}, "bond_angles_degrees": [102.1, 104.1, 108.5, 110.1, 112.4, 119.6], "iao_charge": 1.82, "iao_charge_in_the_clean_stack": 1.47}], "new_bonds_angstrom": {"Si133–O258": 1.63, "Si146–O258": 1.61}, "broken_bonds_angstrom": {"Si126–Si146": 3.92}, "largest_move_of_a_host_atom_angstrom": {"within 5 Å": 1.17, "beyond": 0.38}, "localised_orbitals": [{"eV": 0.79, "spin": "both", "filling": 1.0, "share_on_the_near_atoms": 0.42, "largest_shares": {"Si126": 0.28, "Si100": 0.06, "Si107": 0.06, "Si117": 0.05}}], "included_correction_for_periodic_images_eV": 0.0}], "higher_forms_with_the_passivant": {"charge −1": {"HSE06": [{"eV_higher": 0.07, "net_spin_moment_mu_B": 0, "new_bonds_angstrom": {"Si133–O258": 1.61, "Si146–O258": 1.82}}], "r²SCAN": [{"eV_higher": 0.03, "net_spin_moment_mu_B": 0, "new_bonds_angstrom": {"Si133–O258": 1.61, "Si146–O258": 1.83}}, {"eV_higher": 1.15, "net_spin_moment_mu_B": 0, "new_bonds_angstrom": {"Si126–O244": 1.64, "Si133–O258": 1.6, "Si140–Si146": 2.34, "Si146–O258": 1.87}, "broken_bonds_angstrom": {"Si126–Si146": 2.99, "Si140–O244": 3.47}}]}}, "run_times": ["r²SCAN relaxation in our DFT code, 9 runs (256 to 257 atoms): 65 to 170 s each on 16 vCPUs (AMD EPYC).", "search of the defect's forms with the learned potential PET-MAD, 3 runs (256 to 257 atoms): 283 to 492 s each on 16 vCPUs (AMD EPYC, Intel Xeon).", "r²SCAN single point with a search for lower states in our DFT code, 4 runs (256 to 257 atoms): 113 to 255 s each on 16 vCPUs (AMD EPYC).", "r²SCAN rough single points on the proposed forms in our DFT code, 4 runs (256 to 257 atoms): 18 to 126 s each on 16 vCPUs (AMD EPYC, AMD EPYC 9755).", "r²SCAN relaxation in our DFT code (256 atoms): 20 s on one H200.", "HSE06 relaxation in our DFT code, 4 runs (256 to 257 atoms): 17 to 28 s each on one H200.", "HSE06 single point with a search for lower states in our DFT code, 3 runs (256 to 257 atoms): 31 to 37 s each on one H200.", "HSE06 single point with a search for lower states in our DFT code, 4 runs (256 to 257 atoms): 34 to 52 s each on one H100.", "HISS single point with a search for lower states in our DFT code, 4 runs (256 to 257 atoms): 48 to 71 s each on one H100.", "HISS single point with a search for lower states in our DFT code, 3 runs (256 to 257 atoms): 46 to 67 s each on one H200.", "TASK single point with a search for lower states in our DFT code, 4 runs (256 to 257 atoms): 122 to 213 s each on 16 vCPUs (AMD EPYC).", "r²SCAN relaxation in our DFT code, 9 runs (257 atoms): 12 to 21 s each on one H100.", "relaxations with a learned potential, and not DFT, 6 runs (257 atoms): 3 to 16 s each on one shared H100.", "r²SCAN single point with a search for lower states in our DFT code, 3 runs (257 atoms): 11 to 13 s each on one H100.", "HSE06 relaxation in our DFT code, 4 runs (257 atoms): 17 to 27 s each on one H100.", "TASK single point with a search for lower states in our DFT code, 3 runs (257 atoms): 11 to 14 s each on one H100."]}